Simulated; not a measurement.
{"formula": "Fe(CO3)(SO4)", "space_group": "P-1", "property": "orbital make-up of the electronic states", "method": {"name": "r²SCAN+U+rVV10 (U = 2.5 eV on Fe), with Löwdin's projections of the states", "program": "our DFT code", "known_error": "In our tests on eleven compounds of Cr to Ni, VASP's U, which acts on other orbitals than our DFT code's, gave the d states 1 to 9 points more of the valence edge, in one made the lowest empty state another band's, and moved the d states' centre up by up to 0.4 eV and the anion's p down by up to 0.6 in the five where those were compared, while another choice of orbitals often changes a share by 10 to 60% of itself."}, "notes": ["Our DFT code projects the states on free atoms' orbitals, made orthogonal by Löwdin's method, and our own script averages over energy, so counts and shares are approximate.", "A shell's centre is the mean energy of the middle 80% of its filled states, over all its element's atoms, and its marks are the means around their 10% and 90% points. Its count includes its share of the bonds, so a formally empty shell has one too.", "What a shell has below the lowest energy that is counted, as in the 2s bands of N, O and F, is left out, so its count can be short.", "Energies are from the valence-band top, and states are counted down to −12 eV. A shell may have gaps between its marks, so its centre is a mean and needn't be a level. Weight in a distant band can pull a mark far out, and the centre too.", "The U lowers the filled states of the shell that it acts on and raises the empty ones, so these figures depend on its size.", "The shares of the highest filled and the lowest empty state are means over any states that are degenerate with them. Those within 0.3 eV can differ, since a flatter band nearby can outweigh that state.", "The rest of the states lies in shells that aren't named, such as most elements' outer s, or in no orbital, as between the atoms. Most metals' empty p shells aren't projected on, so their neighbours' counts and shares take in part of that weight.", "The remaining notes are on the crystal's structure and ground state.", "In our tests on oxides, the gap in r²SCAN with a U missed measured ones by 0.5 eV on average, and was about as often too wide as too narrow.", "r²SCAN+U+rVV10 can choose the wrong magnetic order, or give one to a crystal that really has none."], "structure": {"cell": {"a": 5.021, "b": 6.259, "c": 7.939, "alpha": 93, "beta": 96.78, "gamma": 93.16}, "sites": [["Fe", "2i", 0.1883, 0.2415, 0.3185], ["C", "2i", 0.2627, 0.2536, 0.0297], ["S", "2i", 0.2625, 0.7559, 0.4241], ["O", "2i", 0.0266, 0.2281, 0.0753], ["O", "2i", 0.1283, 0.5561, 0.3429], ["O", "2i", 0.1392, 0.8225, 0.5776], ["O", "2i", 0.2391, 0.9232, 0.3014], ["O", "2i", 0.306, 0.2492, 0.8784], ["O", "2i", 0.4494, 0.275, 0.5239], ["O", "2i", 0.4555, 0.2826, 0.1519]], "relaxed_in": "r²SCAN+U+rVV10 (U = 2.5 eV on Fe)", "starting_structure": "a calculated one from the Materials Project"}, "values": {"filled_shells": {"Fe 3d": {"electrons_per_atom": 5.6, "centre_eV": -5.65, "lower_mark_eV": -7.8, "upper_mark_eV": -1.8}, "C 2p": {"electrons_per_atom": 1.3, "centre_eV": -5.14, "lower_mark_eV": -6.3, "upper_mark_eV": -4.3}, "S 3p": {"electrons_per_atom": 1.2, "centre_eV": -6.4, "lower_mark_eV": -7.8, "upper_mark_eV": -3.2}, "O 2p": {"electrons_per_atom": 4.8, "centre_eV": -2.93, "lower_mark_eV": -7.1, "upper_mark_eV": -0.4}}, "shares_within_0.3_eV_of_the_valence_band_top_percent": {"O 2p": 93, "Fe 3d": 5, "the rest": 1}, "shares_within_0.3_eV_of_the_conduction_band_bottom_percent": {"O 2p": 94, "Fe 3d": 4, "the rest": 1}, "shares_of_the_highest_filled_state_percent": {"O 2p": 92, "Fe 3d": 6, "the rest": 1}, "shares_of_the_lowest_empty_state_percent": {"O 2p": 94, "Fe 3d": 4, "the rest": 1}}, "ground_state": {"method": "r²SCAN+U+rVV10", "program": "our DFT code", "energy_above_hull_meV_per_atom": 127, "magnetic_order": "antiferromagnetic"}, "notes_on_the_results": {"notes": ["The remaining notes are on the crystal's structure and ground state.", "The crystal's relaxation began in space group P2_1/m with 20 atoms in the primitive cell, and didn't keep that symmetry."]}, "run_times": {"this_property": ["Our DFT code, r²SCAN+U+rVV10 single point with density of states (40 atoms, 48 k-points, 392-point k-mesh for the density of states, spin-polarised): 3.5 min on 16 vCPUs (AMD EPYC)."]}}